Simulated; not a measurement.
{"formula": "Ce2NpTaN6", "space_group": "P2_1/c", "property": "band gap", "method": {"name": "HSE06, without phonons or spin–orbit coupling", "program": "The DFT code, with its own PAW data", "known_error": "We have no test on such magnets, and in our tests on four magnetic dioxides of actinides HSE06 missed the measured gap by 0.3 eV on average."}, "notes": ["HSE06 with spin–orbit coupling isn't set up here for magnets.", "Spin–orbit coupling, which is left out, splits a partly filled f shell, and may change this gap markedly.", "The remaining notes are on the crystal's structure and ground state.", "r²SCAN leaves the 4f electron of trivalent Ce at the Fermi level, which can make an insulator a metal. A partly filled 4f shell has several states in r²SCAN, and a calculation can end in one that is up to 0.1 eV per atom above the lowest.", "A partly filled 5f shell has several states in r²SCAN, and a calculation can end in one that is up to 0.1 eV per atom above the lowest, with another gap and another ranking of the magnetic orders. In our tests, r²SCAN's volumes for metals with moments on uranium, plutonium or americium ran from 6% too small to 15% too large.", "The ground state's moments on neptunium are the spins alone, without the orbital moments that spin–orbit coupling brings. The real moments on neptunium, and their order, may be quite different, and in many such metals they vanish.", "DFT can miss strong correlation in the 5f bands of neptunium, so the real states at the Fermi level may be quite different.", "r²SCAN can give a metal moments that are too large, or that the real one lacks, and can choose the wrong order."], "values": {"band_gap_eV": 0.61, "gap_type": null, "least_direct_gap_eV": null, "band_gap_with_spin_orbit_eV": null}, "structure": {"cell": {"a": 5.724, "b": 5.791, "c": 9.953, "beta": 125.04}, "sites": [["Ce", "4e", 0.2581, 0.0429, 0.7495], ["Np", "2a", 0, 0, 0], ["Ta", "2d", 0.5, 0, 0.5], ["N", "4e", 0.1509, 0.0296, 0.255], ["N", "4e", 0.2645, 0.6996, 0.0553], ["N", "4e", 0.3526, 0.2032, 0.0535]], "relaxed_in": "r²SCAN", "starting_structure": "a calculated one from the Alexandria database"}, "ground_state": {"method": "r²SCAN", "program": "dft", "energy_above_hull_meV_per_atom": 32, "band_gap_eV": 0.0, "band_gap_with_spin_orbit_eV": 0.0, "magnetic_order": "ferromagnetic"}, "notes_on_the_results": {"notes": ["By itself the majority spin has a gap of 0.61 eV, and the minority spin one of 1.91.", "The band edges were sought over the whole zone, but the least direct gap wasn't.", "HSE06's state is the lowest that the DFT code found in a search among other orbitals, spin states and valences, in the ground state's cell and magnetic order.", "It lies 14 meV per atom below the state that HSE06 reaches without a search, which over the whole zone has no gap, or one under 0.05 eV.", "Atoms of Ce whose moments are alike in size in r²SCAN, at about 0.45 μB, have from 0.03 to 0.88 μB in it.", "Its electrons have less symmetry than the structure, which wasn't relaxed in that state.", "A distortion would probably widen the gap.", "The search can miss a lower state, and doesn't try orders of the charges or orbitals that need a larger cell.", "The gap is from a k-mesh of 60 points, and changes by under 1% on one of 168.", "The structure was relaxed as a metal's, since r²SCAN leaves it no gap."]}, "run_times": {"this_property": ["HSE06 single point (20 atoms, 60 k-points, spin-polarised): 3.5 min on 16 vCPUs (Intel Xeon).", "HSE06 search for a lower state of the electrons (20 atoms, 60 k-points, spin-polarised): 71 min on 16 vCPUs (Intel Xeon).", "HSE06 single point with a search for the band edges (20 atoms, 60 k-points, spin-polarised): 2.1 min on 16 vCPUs (Intel Xeon).", "HSE06 single point with a search for the band edges, on a denser k-mesh (20 atoms, 168 k-points, spin-polarised): 13 min on 16 vCPUs (Intel Xeon).", "HSE06 single point, repeated for the band edges of the state without a search (20 atoms, 60 k-points, spin-polarised): 2.0 min on 16 vCPUs (Intel Xeon).", "HSE06 single point for the band edges of the state without a search (20 atoms, 60 k-points, spin-polarised): 65 s on 16 vCPUs (Intel Xeon).", "Together these used 25 vCPU-hours."]}}